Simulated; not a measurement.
{"formula": "Ni2RhZnN", "space_group": "P4/mmm", "property": "orbital make-up of the electronic states", "method": {"name": "r²SCAN, with Löwdin's projections of the states", "program": "our DFT code", "known_error": "In our tests on 61 crystals, our DFT code and VASP agreed within 0.05 eV on a centre and 1 point on a share nine times in ten, but another choice of orbitals often changes a share by 10 to 60% of itself, and typically moves a centre by 0.1 eV, or by 0.3 for an early metal's d and 0.7 for a metal's p."}, "notes": ["Our DFT code projects the states on free atoms' orbitals, made orthogonal by Löwdin's method, and our own script averages over energy, so counts and shares are approximate.", "A shell's centre is the mean energy of the middle 80% of its filled states, over all its element's atoms, and its marks are the means around their 10% and 90% points. Its count includes its share of the bonds, so a formally empty shell has one too.", "What a shell has below the lowest energy that is counted, as in the 2s bands of N, O and F, is left out, so its count can be short.", "In our tests against measurement (in arXiv:1505.05245 and arXiv:2007.11150), r²SCAN put the d states of Zn and Cd 1.6 to 3.2 eV too high.", "Energies are from the Fermi level, and states are counted down to −12 eV, or −17 for Zn 3d. A shell may have gaps between its marks, so its centre is a mean and needn't be a level. Weight in a distant band can pull a mark far out, and the centre too.", "Densities of states are of both spins, and are converged to about 5%, except beside narrow peaks and in dips. Those at the Fermi level are averaged over about 0.1 eV, so beside a steep edge they take in its tail.", "The rest of the states lies in shells that aren't named, such as most elements' outer s, or in no orbital, as between the atoms. Most metals' empty p shells aren't projected on, so their neighbours' counts and shares take in part of that weight."], "structure": {"cell": {"a": 3.718, "c": 4.047}, "sites": [["Ni", "2e", 0, 0.5, 0.5], ["Rh", "1a", 0, 0, 0], ["Zn", "1c", 0.5, 0.5, 0], ["N", "1b", 0, 0, 0.5]], "relaxed_in": "r²SCAN", "starting_structure": "a calculated one from the Alexandria database"}, "values": {"filled_shells": {"Ni 3d": {"electrons_per_atom": 8.8, "centre_eV": -1.97, "lower_mark_eV": -4.5, "upper_mark_eV": -0.7}, "Rh 4d": {"electrons_per_atom": 8.3, "centre_eV": -2.88, "lower_mark_eV": -6.5, "upper_mark_eV": -0.8}, "Zn 3d": {"electrons_per_atom": 10.0, "centre_eV": -7.38, "lower_mark_eV": -7.6, "upper_mark_eV": -7.0}, "N 2p": {"electrons_per_atom": 4.2, "centre_eV": -7.03, "lower_mark_eV": -8.6, "upper_mark_eV": -3.2}}, "states_at_the_fermi_level_per_eV_per_atom": 0.76, "mean_states_per_eV_per_atom_in_ranges_from_the_fermi_level": {"−1.5 to 0 eV": 1.25, "−0.3 to 0 eV": 0.85, "0 to 0.3 eV": 0.72, "0 to 1.5 eV": 0.33}, "shares_at_the_fermi_level_percent": {"Ni 3d": 46, "Rh 4d": 29, "N 2p": 14, "the rest": 11}, "states_at_the_fermi_level_per_eV_per_atom_of_its_element": {"Ni 3d": 0.88, "Rh 4d": 1.09, "Zn 3d": 0.003, "N 2p": 0.53}}, "ground_state": {"method": "r²SCAN", "program": "our DFT code", "energy_above_hull_meV_per_atom": 56, "magnetic_order": "none"}, "notes_on_the_results": {"notes": ["Within 1.5 eV of the Fermi level the density of states, per eV and atom and averaged over about 0.1 eV, is highest (2.30) at −1.20 eV. It stays above half of that from −2.38 to −0.88 eV, which reaches beyond those 1.5 eV. Within 1.5 eV of the Fermi level it is lowest (0.13) at +1.15 eV."]}, "run_times": {"this_property": ["Our DFT code, r²SCAN single point with density of states (5 atoms, 900 k-points, 5,184-point k-mesh for the density of states): 38 s on 4 vCPUs (Intel Xeon)."]}}